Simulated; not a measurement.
{"formula": "Ba2AlSbTe5", "space_group": "Cmc2_1", "property": "Mössbauer parameters", "of": {"nucleus": "121Sb"}, "method": {"name": "r²SCAN+rVV10", "program": "dft", "known_error": "In our tests its isomer shifts missed 16 measured ones by 0.5 mm/s on average, and its quadrupole couplings missed 83 measured ones of various elements, three of them Sb's, by 10% in the median."}, "notes": ["The parameters are for atoms at rest. Velocities are for the γ ray of 37.13 keV. The coupling is eQVzz, for the ground level's tabulated quadrupole moment Q of −543 mb (Stone, IAEA, INDC(NDS)-0833, 2021).", "The isomer shift is against InSb, from the density at the nucleus by a straight line that is fitted to the measured shifts of 16 sites. In our tests that line put InSb itself at +0.47 mm/s, and not at zero. How well it ranks similar crystals hasn't been tested.", "Spin–orbit coupling is left out, which can move the gradients at and beside Sb and Te. In our tests it moved some heavy elements' by next to nothing, and Bi's in Bi₂Se₃ by over half.", "The remaining notes are on the crystal's structure and ground state.", "The gap in r²SCAN+rVV10 is typically 20 to 30% too narrow, by our tests."], "caution": "The crystal's structure or ground state is in some doubt; see the notes after the results.", "values": {"sites": {"Sb": {"isomer_shift_mm_per_s": -6.71, "quadrupole_coupling_mm_per_s": 3.57, "Vzz_1e21_V_per_m2": -8.15, "asymmetry": 0.14, "Vzz_axis": "along b (towards a neighbouring Te)"}}}, "structure": {"cell": {"a": 4.49, "b": 20.324, "c": 13.985}, "sites": [["Ba", "4a", 0, 0.1127, 0], ["Ba", "4a", 0, 0.1277, 0.3718], ["Al", "4a", 0, 0.4361, 0.2507], ["Sb", "4a", 0, 0.2118, 0.6608], ["Te", "4a", 0, 0.0452, 0.645], ["Te", "4a", 0, 0.2836, 0.0169], ["Te", "4a", 0, 0.3132, 0.3168], ["Te", "4a", 0, 0.3523, 0.684], ["Te", "4a", 0, 0.5022, 0.4087]], "relaxed_in": "r²SCAN+rVV10", "starting_structure": "a calculated one from the Alexandria database"}, "ground_state": {"method": "r²SCAN+rVV10", "program": "dft", "energy_above_hull_meV_per_atom": 20, "magnetic_order": "none"}, "notes_on_the_results": {"notes": ["By Löwdin's projections, Sb's valence shell holds 1.93 s and 2.62 p electrons, of which the p orbital along the axis of Vzz holds 0.90 electrons, and the two across it 0.86 each on average. These counts move charge from anions to cations, so they compare only between sites with like neighbours, and to about 0.03 electron. In our tests an imbalance of under 0.2 electron followed the gradient poorly. In a few test crystals an s electron was worth about −19 mm/s of shift, and a p electron +1.", "The remaining notes are on the crystal's structure and ground state.", "The crystal lies 20 meV per atom above another structure of this formula, one built by analogy with a form of Ba₂GaSbTe₅, in space group Pnma."]}, "run_times": {"this_property": ["r²SCAN+rVV10 single point with electric field gradients (18 atoms, 81 k-points): 26 s on 16 vCPUs (AMD EPYC).", "r²SCAN+rVV10 single point (18 atoms, 81 k-points): 37 s on 16 vCPUs (AMD EPYC).", "Together these used 17 vCPU-minutes."]}}